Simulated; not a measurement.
{"formula": "TaFe2Ru", "space_group": "F-43m", "property": "Bader charges", "method": {"name": "r²SCAN, with Bader's analysis of the density", "program": "our DFT code", "known_error": "In our tests on over 100 crystals, our DFT code's and VASP's mean charges of an element differed by 0.01 e in the median, and by about 0.3 e at most, in perchlorates, where our DFT code's match a calculation with all the electrons."}, "notes": ["Sites are numbered by element in the order of the structure's list, and are given only where an element's atoms differ by 0.05 e or more.", "A Bader charge is not an oxidation state: in a salt it's usually smaller, and in an alloy it also counts how the atoms share the space.", "Our own script averages the atoms' charges, and gives any maximum of the density on a bond between two like atoms of a non-metal or metalloid to those atoms.", "Electrons between the atoms, as in an electride, count as an atom's unless the density has a maximum there.", "The values leave out spin–orbit coupling.", "The remaining notes are on the crystal's structure and ground state.", "r²SCAN puts the magnetic metals Cr, Fe and Co too low in energy beside many of their compounds, so one that has been made can seem unstable, most of all where that element is among its competing phases.", "r²SCAN can give a metal moments that are too large, or that the real one lacks, and can choose the wrong order."], "values": {"mean_charges_e": {"Ta": 1.14, "Fe": -0.01, "Ru": -1.13}, "charges_of_unlike_sites_e": {"Fe1": 0.29, "Fe2": -0.3}, "mean_basin_volumes_Å3": {"Ta": 13.3, "Fe": 12.0, "Ru": 17.6}}, "structure": {"cell": {"a": 6.038}, "sites": [["Ta", "4a", 0, 0, 0], ["Fe", "4b", 0.5, 0.5, 0.5], ["Fe", "4c", 0.25, 0.25, 0.25], ["Ru", "4d", 0.75, 0.75, 0.75]], "relaxed_in": "r²SCAN", "starting_structure": "a calculated one from the Open Quantum Materials Database"}, "ground_state": {"method": "r²SCAN", "program": "our DFT code", "energy_above_hull_meV_per_atom": 66, "magnetic_order": "ferromagnetic"}, "run_times": {"this_property": ["Our DFT code, r²SCAN single point with Bader charges (4 atoms, 16×16×16 k-mesh, spin-polarised): 55 s on 4 vCPUs (AMD EPYC)."]}}